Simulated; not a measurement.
{"formula": "NaHg3F8", "space_group": "Pm-3m", "property": "band gap", "method": {"name": "HSE06, without phonons or spin–orbit coupling", "program": "dft", "known_error": "In our tests HSE06 and r²SCAN disagreed on which magnets are half-metals, as on Co₂MnSi and Co₂FeSi, and we have no test of one spin's gap against measurement."}, "notes": ["HSE06 exaggerates a metal's splitting of the spins, and can make a half-metal of one that really has no such gap, or no moments.", "The calculation keeps the crystal's symmetry, so it could miss a gap that needs orbitals or charges to order, or atoms to pair.", "The remaining notes are on the crystal's structure and ground state.", "Without a U, r²SCAN can turn an insulating oxide or halide with moments into a metal.", "r²SCAN can give a metal moments that are too large, or that the real one lacks, and can choose the wrong order."], "values": {"band_gap_eV": 0.0, "gap_of_one_spin_eV": 4.0, "sizes_of_the_largest_moments_within_atomic_spheres_μB": {"Hg": 0.1}}, "structure": {"cell": {"a": 5.469}, "sites": [["Na", "1a", 0, 0, 0], ["Hg", "3c", 0, 0.5, 0.5], ["F", "8g", 0.2524, 0.2524, 0.2524]], "relaxed_in": "r²SCAN", "starting_structure": "a calculated one from the Alexandria database"}, "ground_state": {"method": "r²SCAN", "program": "dft", "energy_above_hull_meV_per_atom": 56, "band_gap_eV": 0.0, "band_gap_with_spin_orbit_eV": 0.0, "magnetic_order": "ferromagnetic"}, "notes_on_the_results": {"notes": ["It is a half-metal in HSE06: the majority spin has a gap of 4.00 eV, with the Fermi level about 0.5 eV above the gap's lower edge.", "In r²SCAN it is a half-metal too.", "The remaining notes are on the crystal's structure and ground state.", "The ground state's Fermi level lies less than 0.1 eV below a gap of about 2.3 eV, with 1 hole between them for every 12 atoms."]}, "run_times": {"this_property": ["HSE06 single point with band energies (12 atoms, 5×5×5 k-mesh, bands at 9 k-points, spin-polarised): 20 s on 16 vCPUs (AMD EPYC)."]}}